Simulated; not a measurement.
{"formula": "W0.75V0.25S2", "space_group": "R3m", "property": "random alloy", "of": {"alloy": "W1-xVxS2", "x": 0.25}, "method": {"name": "r²SCAN+rVV10 on a special quasirandom cell of 60 atoms, at 0 K and without the entropy of mixing", "program": "The DFT code, and icet 4.0 for the arrangement", "known_error": "We have no test on such alloys, and in our tests on eight alloys of two metals, the mixing energy missed the measured or fitted one by 17 meV per atom on average, and by 48 in Cu–Au."}, "notes": ["In our tests on metals, r²SCAN made strong magnets' moments 14% too large on average, and gave moments to many that have no magnetic order, which can also shift a mixing energy.", "Without a U, r²SCAN's gap in a compound with moments on an open d shell can be several times too narrow, or missing.", "The distances are means over each shared site's 6 nearest atoms.", "The formation energy is relative to bcc W, bcc V and orthorhombic S₈."], "structure": {"cell": {"a": 3.18, "c": 18.266}, "sites": [[{"W": 0.75, "V": 0.25}, "3a", 0, 0, 0], ["S", "3a", 0, 0, 0.2496], ["S", "3a", 0, 0, 0.4171]], "relaxed_in": "r²SCAN+rVV10", "starting_structure": "one between the relaxed WS2 and VS2, both begun in the structure of WS2, which is a measured one from the Crystallography Open Database"}, "values": {"mixing_energy_meV_per_atom": 12.1, "interaction_parameter_eV_per_shared_site": 0.194, "formation_energy_eV_per_atom": -0.937, "net_spin_moment_μB_per_atom": null, "mean_sizes_of_spin_moments_in_atomic_spheres_μB": {"V": 0.41}, "density_g_per_cm3": 6.69, "volume_Å3_per_atom": 17.77, "volume_above_vegards_law_percent": -1.3, "mean_nearest_neighbour_distances_Å": {"W–S": 2.4, "V–S": 2.36}}, "ground_state": {"method": "r²SCAN+rVV10", "program": "dft", "energy_above_hull_meV_per_atom": 16}, "notes_on_the_results": {"notes": ["The cell has no gap in r²SCAN+rVV10, so HSE06 wasn't run.", "Among measured and predicted phases the hull is of WS2 (P6_3/mmc), V5S8 (C2/m) and VS4 (C2/c), and lies 4 meV per atom below the end members in this structure, from which the mixing energy is taken.", "The mixing energy takes the end members on the cell's own k-points, and would be 12.1 meV per atom with them on their usual meshes. In our tests on small cells of metals, the k-points left errors of up to 4 meV per atom in the mixing energy.", "The cell's spins were started in the antiferromagnetic order that was found for VS2. No other start was tried, so a lower state may exist, and a real alloy's spins may be disordered. The mixing energy is taken from each end member's own lowest state, which for WS2 has no moments.", "The cell's net moment of 0.04 μB per atom doesn't count as a value, since it depends on how this one arrangement shares the atoms between the two directions of spin.", "The structure is the supercell's average, in WS2's symmetry, and the atoms lie up to 0.06 Å from its sites. A learned potential took the relaxation's first steps, and DFT finished it."]}, "run_times": {"this_property": ["r²SCAN+rVV10 single point, 2 runs (3 atoms): 2 s (108 k-points) and 14 s (196 k-points, spin-polarised) on 4 vCPUs (AMD EPYC).", "r²SCAN+rVV10 relaxation, 2 runs (3 atoms): 5 s (722 k-points, 4 steps) and 8 s (196 k-points, 7 steps) on 4 vCPUs.", "r²SCAN+rVV10 single point with band energies, 2 runs (3 atoms, 196 k-points): 3 s (bands at 37 k-points) and 4 s (bands at 151 k-points) on 4 vCPUs (AMD EPYC).", "r²SCAN+rVV10+SOC single point with band energies, 2 runs (3 atoms, 108 k-points): 3 s (bands at 11 k-points) and 3 s (with a search for the band edges over many further k-points) on 4 vCPUs (AMD EPYC).", "The learned potential PET-OMat, first guess at the structure, which DFT may not use (3 atoms): 10 s on 4 vCPUs (AMD EPYC).", "r²SCAN+rVV10 single point, 8 runs: from 5 s (3 atoms, 722 k-points, light settings) to 11 s (3 atoms, 1,600 k-points, spin-polarised, light settings) on 4 vCPUs (AMD EPYC), summing to 62 s.", "r²SCAN+rVV10 single point, 10 runs: from 6 s (12 atoms, 196 k-points, spin-polarised, light settings) to 5.7 min (60 atoms, 96 k-points, spin-polarised) on 16 vCPUs (AMD EPYC), summing to 9.7 min.", "r²SCAN+rVV10 relaxation, 3 runs (3 atoms, spin-polarised): from 12 s (338 k-points, 6 steps) to 17 s (432 k-points, 8 steps) on 4 vCPUs (AMD EPYC), summing to 43 s.", "r²SCAN+rVV10 relaxation, 4 runs (spin-polarised): from 17 s (3 atoms, 4,624 k-points, 3 steps) to 3.4 min (60 atoms, 18 k-points, 7 steps) on 16 vCPUs (AMD EPYC), summing to 7.2 min.", "r²SCAN+rVV10 single point with band energies, 3 runs (6 atoms, 2,312 k-points, spin-polarised): from 9 s (bands at 11 k-points) to 15 s (bands at 149 k-points) on 16 vCPUs (AMD EPYC), summing to 35 s.", "The learned potential PET-OMat, relaxations of the shaken end members, with the choice of their supercell (60 atoms): 3.9 min on 4 vCPUs (AMD EPYC).", "icet and the learned potential PET-OMat, search for a special quasirandom structure, and its relaxation to start DFT from (60 atoms): 72 s on 4 vCPUs (AMD EPYC).", "Together these used 5.2 vCPU-hours.", "Of these, the runs added for a random alloy's supercell (methods run: r²SCAN+rVV10, a learned potential) used 5.2 vCPU-hours.", "A calculation may also rest on runs that weren't added for it.", "Its runs, timed or not, include those on its pure end members."]}}